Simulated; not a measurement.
{"formula": "Sr7CaTi8O24", "space_group": "Pm-3m", "property": "elastic stiffness", "method": {"name": "r²SCAN, from the stresses under small strains with the atoms relaxed, at 0 K", "program": "dft", "known_error": "In our tests of r²SCAN on semiconductors and insulators without moments, the bulk modulus was typically 6% from the measured one (167 crystals), and the shear modulus 4%, mostly too high (57)."}, "notes": ["The remaining notes are on the crystal's structure and ground state.", "The gap in r²SCAN is typically 20 to 30% too narrow, by our tests."], "caution": "Some of these results are doubtful; see the notes after them.", "structure": {"cell": {"a": 7.8}, "sites": [["Sr", "1a", 0, 0, 0], ["Sr", "3c", 0, 0.5, 0.5], ["Sr", "3d", 0.5, 0, 0], ["Ca", "1b", 0.5, 0.5, 0.5], ["Ti", "8g", 0.2508, 0.2508, 0.2508], ["O", "12i", 0, 0.2508, 0.2508], ["O", "12j", 0.5, 0.2519, 0.2519]], "relaxed_in": "r²SCAN", "starting_structure": "a calculated one from the Materials Project"}, "values": {"bulk_modulus_GPa": null, "shear_modulus_GPa": null, "young_modulus_GPa": null, "poisson_ratio": null, "elastically_stable": null, "elastic_constants_GPa": null, "density_g_per_cm3": 4.97}, "ground_state": {"method": "r²SCAN", "program": "dft", "energy_above_hull_meV_per_atom": 9, "magnetic_order": "none"}, "notes_on_the_results": {"notes": ["A strain of about 1% moves atoms by up to 0.18 Å, too far for the stresses to be taken as linear in it, so there are no reliable elastic constants. The crystal is very soft along that motion, or unstable. Atoms of the site O2, counting that element's sites in the structure's order, move furthest, one of them roughly along [101], under the strain ε₂ = −1%, ε₅ = +1.5%.", "A linear fit to the stresses all the same gives, in GPa, C₁₁ = 310, C₁₂ = 126, C₄₄ = 121 (atoms relaxed under strains of about 1%). Hill's mean of those gives a bulk modulus of 187 GPa and a shear modulus of 109 GPa. These numbers may be far off, and don't count as results."]}, "run_times": {"this_property": ["r²SCAN relaxation in a fixed cell for the elastic constants, 2 runs (40 atoms, 54 k-points): 42 s (6 steps) and 47 s (8 steps) on 16 vCPUs (AMD EPYC)."]}}